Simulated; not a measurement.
{"formula": "AgAu4Ge", "space_group": "Amm2", "property": "plasma frequency and Fermi velocity", "method": {"name": "r²SCAN", "program": "The DFT code and BoltzTraP2 26.3.1", "known_error": "In our tests on 28 metals, its plasma frequencies missed the measured ones by 13% in the median and were mostly too high, most of all in the magnets Fe and FeSn, at 1.7 and 2.6 times the measured."}, "notes": ["BoltzTraP2 interpolated the bands from 351 irreducible k-points. The sums over the Fermi surface are at 300 K, without spin–orbit coupling. The plasma frequency is Drude's, unscreened. All electrons are taken to have one mean free path λ, which isn't calculated. Correlations that make electrons heavier are left out."], "values": {"plasma_frequency_eV": 6.44, "rms_fermi_velocity_1e5_m_per_s": 10.1, "resistivity_times_mean_free_path_1e-16_ohm_m2": 12.7, "lowest_plasma_frequency_eV": 5.95, "highest_plasma_frequency_eV": 7.05, "resistivity_times_mean_free_path_along_best_axis_1e-16_ohm_m2": 10.8, "resistivity_times_mean_free_path_along_worst_axis_1e-16_ohm_m2": 15.4}, "structure": {"cell": {"a": 4.831, "b": 2.886, "c": 15.179}, "sites": [["Ag", "2a", 0, 0, 0], ["Au", "2a", 0, 0, 0.333], ["Au", "2a", 0, 0, 0.6658], ["Au", "2b", 0.5, 0, 0.1098], ["Au", "2b", 0.5, 0, 0.4428], ["Ge", "2b", 0.5, 0, 0.7794]], "relaxed_in": "r²SCAN", "starting_structure": "a calculated one from the Alexandria database"}, "ground_state": {"method": "r²SCAN", "program": "dft", "energy_above_hull_meV_per_atom": 103, "magnetic_order": "none"}, "notes_on_the_results": {"notes": ["The plasma frequency is 7.05 eV along a, 6.26 along b and 5.95 along c, with a root mean square of 6.44. On their own k-mesh, these sums have 0.28 states per eV and atom at the Fermi level.", "The resistivity times λ is 10.8 × 10⁻¹⁶ Ω m² along a, 12.8 along b and 15.4 along c, with a harmonic mean of 12.7."]}, "run_times": {"this_property": ["r²SCAN single point with band energies (6 atoms, 450 k-points, bands at 156 k-points): 34 s on 4 vCPUs (AMD EPYC).", "r²SCAN single point with band energies, 2 runs (6 atoms, 450 k-points): 13 s (bands at 320 k-points) and 14 s (bands at 351 k-points) on 16 vCPUs (AMD EPYC).", "BoltzTraP2, band interpolation and Boltzmann transport, 2 runs (6 atoms): 9 s (4 bands, 156 irreducible k-points) and 10 s (5 bands, 351 irreducible k-points) on 4 vCPUs (AMD EPYC).", "Together these used 11 vCPU-minutes."]}}